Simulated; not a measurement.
{"material": "amorphous As₃₀Se₃₉Te₃₁", "family": "selector and phase-change alloys", "design": {"base": "Se", "second": "Te", "second_percent": 31, "third": "As", "third_percent": 30, "fourth": null, "fourth_percent": 0}, "nominal_atomic_percent": {"As": 30.0, "Se": 39.0, "Te": 31.0}, "method": "One cell of this glass, which learned potentials quenched from the melt and DFT then relaxed. One cell's values scatter about the glass's. The melts were cooled under a load, which was chosen to bring six trial glasses near their measured densities. So fast a quench leaves more disorder than a real glass has, and the composition may really crystallise or unmix. VASP then calculated the cells in r²SCAN+rVV10 at one k-point, without spin. A cell counts as relaxed if no force is over 0.15 eV/Å. A learned potential proposes how the ions follow a strain or a field, and directions in which it slides are pinned. That can leave one cell's modulus a fifth too high. The moduli are Voigt's averages, an upper bound. Neighbours are counted within 0.4 Å of the sum of their covalent radii but not across four-membered rings, and their means are over the atoms. The mean bond length averages each kind of bond's median. The formation energy is from the elements' crystals and molecules, whose runs had their own cutoff and k-meshes, with no correction. The electrons' responses are plain r²SCAN's. The spectrum is of independent electrons on a finer mesh, with the empty bands raised by HSE06's shift. Tauc's line is fitted where α is 100,000 to 400,000 per cm. The index is at 1550 nm, from that spectrum alone. The index leaves out the defects' absorption, below the Tauc gap or under 0.25 eV in r²SCAN. A nearly gapless cell's index can be a fifth from the others'.", "check_against_measurements": {"summary": "Against measurements on chalcogenide films and glasses, this method's mean error, and its root-mean-square error in a change, were: density 3% low and 4% (32 cases, and 1 with no value); Young's modulus 14% low and 20% (32 cases); index 7% high and 11% (18 cases); dielectric constant κ 4% high and 24% (8 cases, and 2 with no value); Tauc gap 22% low and 29% (27 cases). Over amorphous materials of all sorts, they were 1% high and 2% for 50 bond lengths, and 1% high and 13% for 53 coordination numbers. Between like materials the Tauc gap did no better than predicting no change. There were too few cases to judge dielectric constant κ. No formation energy or thermal conductivity was compared.", "properties": {"density": {"bar": "met", "least_change_taken_as_resolved": "10%"}, "Young's modulus": {"bar": "missed, with an error in a change of 20%, against a bar of 13% and 44% for predicting no change", "least_change_taken_as_resolved": "22%"}, "refractive index": {"bar": "missed, with an error in a change of 11%, against a bar of 3.5% and 22% for predicting no change", "least_change_taken_as_resolved": "13%"}, "mean bond length": {"bar": "missed, with an error in a change of 2.7% among films, against a bar of 2% and 22% for predicting no change", "least_change_taken_as_resolved": "4%"}, "mean coordination number": {"bar": "missed, with an error in a change of 13% (15% among films), against a bar of 10% and 69% for predicting no change", "least_change_taken_as_resolved": "17%"}}, "failed": {"Tauc gap, between like materials": "an error in a change of 29%, against a bar of 9% and 24% for predicting no change"}}, "atoms_in_the_cell": {"As": 30, "Se": 39, "Te": 31}, "density_g_per_cm3": 5.01, "youngs_modulus_gpa": 17.83, "mean_coordination": 2.32, "mean_bond_length_angstrom": 2.54, "formation_energy_ev_per_atom": 0.022, "static_dielectric_constant": 18.181, "refractive_index": 3.543, "tauc_gap_ev": 1.052, "bulk_modulus_gpa": 14.355, "shear_modulus_gpa": 6.895, "electronic_dielectric_constant": 11.495, "hse06_gap_between_levels_at_gamma_ev": 1.13, "failures": [], "structure_from_the_learned_potential": {"cubic_cell_side_angstrom": 14.517, "positions_angstrom": {"As": [[12.173, 9.483, 1.457], [12.079, 8.235, 5.752], [0.024, 2.429, 12.18], [0.094, 14.394, 9.379], [13.114, 2.447, 7.108], [1.993, 14.34, 14.366], [10.694, 4.803, 6.269], [5.062, 5.635, 11.149], [6.123, 11.059, 6.989], [11.021, 14.303, 9.706], [7.816, 12.915, 0.955], [7.098, 14.297, 5.509], [5.085, 4.687, 0.199], [5.348, 7.867, 3.093], [5.785, 12.991, 12.064], [4.843, 10.613, 4.807], [11.75, 10.489, 8.721], [10.044, 0.141, 13.419], [13.134, 14.168, 0.631], [0.562, 10.928, 8.437], [12.64, 3.779, 5.075], [0.971, 1.768, 4.389], [6.157, 4.343, 3.452], [4.421, 0.723, 2.606], [12.439, 5.402, 11.178], [6.868, 14.047, 9.15], [0.508, 6.707, 3.101], [5.239, 7.707, 8.023], [13.649, 6.212, 0.212], [7.136, 4.779, 6.769]], "Se": [[13.17, 6.95, 7.516], [5.472, 0.549, 10.854], [7.209, 8.956, 7.26], [4.031, 4.838, 2.395], [10.321, 9.981, 2.959], [12.363, 14.377, 12.847], [5.306, 3.69, 5.641], [10.066, 1.061, 7.89], [10.453, 6.693, 4.809], [5.743, 13.501, 3.638], [6.7, 9.856, 3.491], [6.421, 11.833, 10.019], [3.277, 1.386, 4.697], [11.739, 7.103, 1.511], [11.769, 1.908, 3.821], [8.037, 12.118, 5.842], [7.062, 6.47, 4.112], [2.327, 7.567, 1.75], [10.378, 9.402, 7.005], [13.236, 11.28, 6.927], [3.042, 13.426, 1.831], [8.816, 3.502, 5.528], [12.429, 4.508, 13.457], [0.942, 2.143, 6.776], [10.038, 12.132, 9.242], [3.777, 9.616, 8.169], [1.721, 4.025, 12.836], [0.309, 12.575, 14.358], [0.08, 4.705, 1.842], [4.056, 8.364, 5.124], [9.282, 0.618, 11.172], [6.106, 7.606, 10.305], [13.798, 3.649, 10.217], [14.498, 14.0, 4.453], [9.429, 12.342, 13.733], [6.767, 0.372, 0.125], [1.582, 1.019, 10.877], [5.344, 14.261, 7.229], [0.268, 1.388, 0.834]], "Te": [[9.9, 6.687, 8.77], [3.161, 12.499, 11.921], [9.446, 8.806, 10.557], [5.14, 10.499, 0.461], [3.867, 6.61, 13.356], [2.167, 8.563, 10.112], [3.556, 9.844, 12.681], [1.857, 12.489, 5.209], [14.077, 10.1, 3.244], [9.875, 4.444, 10.387], [14.096, 12.083, 10.616], [3.744, 2.612, 13.61], [6.796, 3.291, 9.002], [7.963, 2.955, 13.771], [1.041, 7.508, 6.731], [0.353, 7.113, 11.847], [7.72, 7.01, 0.825], [4.089, 2.972, 8.681], [8.844, 3.517, 1.76], [1.755, 5.463, 5.042], [1.395, 9.96, 1.223], [7.461, 9.429, 14.014], [12.045, 0.105, 6.496], [3.038, 5.535, 9.413], [10.741, 7.891, 12.773], [2.107, 13.108, 8.016], [11.228, 12.314, 3.499], [11.578, 2.868, 1.446], [9.374, 14.221, 2.686], [13.248, 9.215, 12.566], [8.274, 5.726, 12.808]]}}, "structure_relaxed_by_dft": {"cubic_cell_side_angstrom": 14.544, "positions_angstrom": {"As": [[12.277, 9.471, 1.239], [12.201, 8.141, 5.961], [0.288, 2.355, 11.903], [0.21, 14.274, 9.186], [12.96, 2.353, 7.113], [1.731, 0.083, 0.026], [10.689, 4.844, 6.191], [5.269, 5.572, 11.19], [5.865, 11.005, 6.965], [11.043, 14.325, 9.606], [7.678, 13.018, 0.83], [6.908, 14.39, 5.715], [5.116, 4.73, 0.292], [5.448, 7.867, 2.956], [5.813, 12.921, 12.325], [4.751, 10.618, 4.702], [11.683, 10.422, 8.854], [10.016, 0.262, 13.381], [12.996, 14.364, 0.699], [0.431, 10.677, 8.844], [12.6, 3.702, 5.029], [0.875, 1.783, 4.504], [6.164, 4.447, 3.489], [4.408, 0.933, 2.696], [12.715, 5.377, 11.126], [6.807, 13.835, 9.265], [0.366, 6.66, 3.14], [5.313, 7.463, 7.889], [13.971, 6.204, 14.442], [7.275, 4.764, 6.738]], "Se": [[13.02, 6.586, 7.659], [5.676, 0.458, 11.074], [7.145, 9.017, 7.225], [4.078, 5.171, 2.469], [10.367, 9.849, 2.712], [12.352, 14.537, 12.902], [5.329, 3.795, 5.681], [9.96, 0.922, 7.768], [10.647, 6.757, 4.703], [5.635, 13.659, 3.769], [6.672, 10.008, 3.368], [6.243, 11.678, 10.204], [3.205, 1.531, 4.807], [12.114, 7.011, 1.291], [11.588, 1.909, 3.773], [7.803, 12.186, 6.005], [7.165, 6.586, 4.065], [1.89, 7.78, 1.611], [10.389, 9.356, 7.066], [13.279, 11.234, 7.19], [2.982, 13.722, 1.905], [8.87, 3.516, 5.35], [12.735, 4.373, 13.337], [0.806, 2.137, 6.893], [10.022, 12.148, 9.35], [3.48, 9.079, 7.923], [2.007, 3.921, 12.614], [0.161, 12.72, 0.262], [0.403, 4.789, 1.635], [3.972, 8.339, 4.865], [9.402, 0.77, 11.094], [6.162, 7.559, 10.157], [14.211, 3.772, 10.06], [14.528, 13.961, 4.61], [9.248, 12.523, 13.587], [6.537, 0.416, 0.076], [1.799, 1.029, 10.458], [5.18, 14.319, 7.463], [0.042, 1.614, 1.004]], "Te": [[9.879, 6.713, 8.787], [3.153, 12.873, 12.23], [9.451, 8.742, 10.701], [5.004, 10.412, 0.614], [3.94, 6.528, 13.331], [2.957, 9.212, 10.59], [2.755, 10.379, 13.407], [1.952, 12.61, 5.407], [13.737, 9.981, 3.398], [10.299, 4.451, 10.351], [14.12, 12.2, 10.83], [3.677, 2.513, 13.992], [7.024, 3.242, 8.928], [7.882, 3.018, 13.615], [0.928, 7.135, 6.971], [0.794, 7.455, 11.045], [7.692, 7.001, 0.61], [4.302, 2.809, 8.778], [8.702, 3.503, 1.648], [1.755, 5.409, 5.003], [1.682, 10.248, 2.352], [7.051, 9.315, 13.701], [11.948, 0.016, 6.371], [3.346, 5.362, 9.373], [11.15, 7.909, 12.688], [2.15, 12.657, 8.256], [11.314, 12.3, 2.767], [11.462, 3.122, 1.495], [9.236, 14.083, 2.708], [13.639, 9.242, 12.461], [8.559, 5.706, 12.76]]}}, "run_times": ["melt and quench on a learned NEP in LAMMPS, and an anneal on PET-MAD-S 1.6, 6 runs (100 atoms): 982 to 1,081 s each on 4 vCPUs (AMD EPYC).", "r²SCAN+rVV10 relaxation in VASP, 6 runs (100 atoms): 755 to 2,080 s each on 16 vCPUs (AMD EPYC, Intel Xeon).", "r²SCAN response to a field in VASP, 4 runs (100 atoms): 1,182 to 10,930 s each on 16 vCPUs (AMD EPYC, Intel Xeon).", "r²SCAN+rVV10 elastic constants in VASP, 6 runs (100 atoms): 550 to 1,545 s each on 16 vCPUs (AMD EPYC, Intel Xeon).", "HSE06 levels in VASP, 4 runs (100 atoms): 155 to 304 s each on 16 vCPUs (AMD EPYC, Intel Xeon).", "r²SCAN optical spectrum in VASP, 4 runs (100 atoms): 439 to 810 s each on 16 vCPUs (AMD EPYC).", "r²SCAN+rVV10 force constants in VASP, 3 runs (100 atoms): 624 to 792 s each on 16 vCPUs (AMD EPYC)."]}